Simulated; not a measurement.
{"formula": "CsK2CoH6", "space_group": "R-3", "property": "spin–orbit splittings at the band edges", "method": {"name": "r²SCAN with spin–orbit coupling", "program": "dft", "known_error": "In our tests on 11 semiconductors with no atom heavier than tellurium, r²SCAN's split-off energies were typically 5% under the measured ones (in Carrier and Wei, arXiv:cond-mat/0403409), while its gaps are usually too narrow, and its spin splittings have had only one test against measurement (Sakano et al., arXiv:1205.3005)."}, "notes": ["The bands, and so the gap, were made self-consistent with spin–orbit coupling, with no atom moved.", "The crystal has an inversion, which with time reversal keeps every level twofold, so no band's spins are split.", "Coordinates of k are in the reciprocal axes of the conventional cell.", "The remaining notes are on the crystal's structure and ground state.", "The gap in r²SCAN is typically 20 to 30% too narrow, by our tests."], "structure": {"cell": {"a": 6.167, "c": 14.044}, "sites": [["Cs", "3a", 0, 0, 0], ["K", "6c", 0, 0, 0.2597], ["Co", "3b", 0, 0, 0.5], ["H", "18f", 0.021, 0.2152, 0.5637]], "relaxed_in": "r²SCAN", "starting_structure": "a calculated one from the Alexandria database"}, "values": {"r²SCAN_gap_without_the_coupling_eV": 2.56, "r²SCAN_gap_with_the_coupling_eV": 2.51, "valence_top_at": "zone-boundary point k = (0.5, 0, 0.5)", "conduction_bottom_at": "zone-boundary point k = (0, 0.5, 1)", "valence_split_off_energy_eV": 0.1, "valence_spin_splitting_meV": 0, "valence_spin_splitting_coefficient_α_eV_Å": 0, "conduction_spin_splitting_meV": 0, "conduction_spin_splitting_coefficient_α_eV_Å": 0}, "ground_state": {"method": "r²SCAN", "program": "dft", "energy_above_hull_meV_per_atom": 37, "magnetic_order": "none"}, "notes_on_the_results": {"notes": ["Without the coupling, the valence edge at the zone-boundary point k = (0.5, 0, 0.5) has three levels within 33 meV. With it, the second pair of levels there lies 97 meV lower than the first, and the third 115 meV lower. That fits one threefold level which the crystal field has split, with a split-off energy of 104 meV, though the levels' orbitals weren't examined. The coupling has the reverse of its sign in p orbitals, so papers often give this energy a minus sign.", "Without the coupling, the conduction edge isn't a threefold level that lies clear of the other bands, so it gets no split-off energy."]}, "run_times": {"this_property": ["r²SCAN+SOC single point with band energies (10 atoms, 4×4×4 k-mesh, with a search for the band edges over many further k-points): 5 s on 16 vCPUs (Intel Xeon)."]}}